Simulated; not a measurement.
{"formula": "MnCrN2", "space_group": "P6_3/mmc", "property": "altermagnetism and spin splitting", "method": {"name": "r²SCAN", "program": "dft", "known_error": "Its classing of a given order agreed with a second analysis for all 137 antiferromagnets in our tests, so it is as sure as the calculated order and structure."}, "notes": ["The remaining notes are on the crystal's structure and ground state.", "A non-collinear magnetic order, of which none was calculated, may be lower.", "r²SCAN can give a metal moments that are too large, or that the real one lacks, and can choose the wrong order."], "caution": "The crystal's structure or ground state is in some doubt; see the notes after the results.", "values": {"is_altermagnet": false, "largest_spin_moment_within_a_sphere_μB": 3.43, "best_other_order_less_best_altermagnet_meV_per_magnetic_atom": -160}, "structure": {"cell": {"a": 2.815, "c": 10.374}, "sites": [["Mn", "2a", 0, 0, 0], ["Cr", "2b", 0, 0, 0.25], ["N", "4f", "1/3", "2/3", 0.1315]], "relaxed_in": "r²SCAN", "starting_structure": "a guess, made by putting other elements into another crystal's structure, and relaxing or resizing it with learned potentials"}, "ground_state": {"method": "r²SCAN", "program": "dft", "energy_above_hull_meV_per_atom": 230, "magnetic_order": "antiferromagnetic"}, "notes_on_the_results": {"notes": ["In the calculated order, spins are opposed in all of the Cr–Mn pairs at 2.59 Å and in 2/3 of the Cr–Cr pairs at 2.81 Å. The real crystal's pattern can be another.", "It isn't an altermagnet, since a translation takes one spin's atoms to the other's, which makes the two spins' bands the same at every k-point. Of the orders that were searched, the best altermagnet lies 160 meV per Mn or Cr atom higher. That compares the best order of each sort on the structure and k-points of the search's rougher runs, and so leaves out what each gains by relaxing.", "The remaining notes are on the crystal's structure and ground state.", "Another structure of this formula, one from the Materials Project in space group Pna2_1, lies 56 meV per atom below the crystal.", "In its magnetic order, a distortion strains the crystal by up to 1.8% and shifts atoms by up to 0.03 Å, which is averaged out in the structure that is given."]}}